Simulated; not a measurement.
{"property": "capture of carriers at a defect's level", "host": "monoclinic HfO₂", "formula": "HfO2", "space_group": "P2_1/c", "defect": "La on a site of Hf next to an interstitial Li", "symbol": "La_Hf–Li_i", "level": "(-1/-2)", "series": ["Capture at the levels of La_Hf–Li_i in monoclinic HfO₂", "Capture at the (-1/-2) level of La_Hf in monoclinic HfO₂, alone and with a neighbouring defect", "Capture at the (-1/-2) level of Li_i in monoclinic HfO₂, alone and with a neighbouring defect"], "method": "Every value is calculated by DFT, and not measured, in our plane-wave PAW DFT code. Each is under its method's name: the screened hybrid HSE06; DD-r²SCAN, which is r²SCAN with a share of 1/ε∞ = 0.22 of unscreened exact exchange; the middle-range hybrid HISS; or plain r²SCAN, whose gap is too narrow. The cell has 144 sites, on r²SCAN's lattice, with one mean-value k-point and smooth cutoffs centred on 510 eV (HSE06 and HISS) and 540 eV (DD-r²SCAN and r²SCAN). Each charge's start came from a search of many sites, shapes and spins in r²SCAN and HSE06, on an earlier build. HSE06 relaxed those starts. To find two states that a downhill path joins, one charge's structure is then given the other charge and relaxed. Each method relaxed both states at those spins, and followed each along the line through the minima, with closed shells kept unpolarised. Lower electronic states were searched for at both minima's structures, and not at the other points. The points take a looser SCF tolerance than the default, which moved a test's energy by under 0.2 meV. Where the carrier leaves its orbital on the defect, the difference of the two curves is extended as a straight line. Levels have Kumagai and Oba's correction (Phys. Rev. B 89, 195205), and count from that method's own band edges. The ions beyond the cell are added, as a second vibration that a point charge displaces, to the relaxation energies, Huang–Rhys factors, light, barriers and cross-sections. Cross-sections follow Alkauskas, Yan and Van de Walle (Phys. Rev. B 90, 075202), on each method's anharmonic curves. All take HSE06's electron–phonon coupling with the bands within 26 meV of the edge, uncorrected for the cell's charge, and a point charge's Sommerfeld factor at HSE06's harmonic mean mass. That analysis is by our own code. There is no spin–orbit coupling, dispersion term, vibrational entropy or narrowing of the gap by vibrations.", "lab_check": {"result": "This kind missed most of the marks that were set before it was compared with measurements. Only its levels passed. The figures are HSE06's, mostly for Si, Ge and GaN, and no gate oxide or silicon nitride was checked.", "levels": "Passed in HSE06 and DD-r²SCAN, and missed in the other two. 55 of 57 were found, and missed by 0.13 eV on average (10% of the gap), and by up to 0.67. DD-r²SCAN's missed by 0.13, HISS's by 0.18 and r²SCAN's by 0.28. Differences within a host missed by 0.14 eV, which is 90% of their mean size, though those over 0.2 eV had the right sign in 93% of pairs. The only three in oxides (Ga₂O₃ and ZnO) were all about 0.4 eV too shallow (34 to 71% of their depth). HSE06's gaps of GaN and AlN are 8% too narrow, and the other hybrids' 5 to 16% too wide. Oxides' gaps may be further off.", "relaxation_energies": "Missed. 20 were too large by 0.17 eV on average (53% of the measured mean), as an offset and not a factor, and the other hybrids' were larger still. In GaN about 0.07 eV of that comes from how the measured ones are defined. Changes within a host were good to 28%, and those over 0.1 eV had the right sign in 96% of pairs. Ten phonon energies were 37% too low, largely as they leave out the ions beyond the cell.", "light": "Missed. All 16 energies were too low, by 0.45 eV on average (17%; DD-r²SCAN's missed by 12% and HISS's by 11%) and by up to 1.3 in ZnO, though changes over 0.2 eV within a host all had the right sign. Ten widths in GaN were within 11% on average, but their order was unreliable.", "cross_sections": "Missed badly. 30 of 44 got a value. The 16 that release under three times their relaxation energy were off by a median factor of 10, and by up to 10⁵. The other 14 were off by a median factor of about 6,000, and by up to 10¹⁰ or more, nearly all too low, as were all 7 at attractive centres.", "barriers": "Missed. The cross-sections' own had a value for only 11, which missed by 0.02 eV on average, or as much as their size. Of the 16 classical barriers on the curves, 8 were under 0.1 eV, and the rest were 0.12 to 2.3 eV. So a high barrier or a small cross-section here doesn't show that the real capture is slow."}, "known_error": "A random sample, of 69 levels of 25 defects, was repeated in HSE06 in a cell about twice as large, at one k-point. In gaps over 2 eV the levels moved by 0.3% of the gap on average, the relaxation energies by 1.5% of their mean and the barriers by 5% of theirs. In narrower gaps those were 1.3%, 7% and 27%, the last mostly in a few cases. Cross-sections typically moved under twofold, but at worst by over 10⁵ (in Ge). By the later, fuller set of those repeats, about one in nine distances between the minima, and one in seven Huang–Rhys factors, moved by 10% or more. Searching 26 crossings in all coordinates changed their barriers by about 20% of their mean, and lowered 5 by over 0.1 eV. In a small cell, VASP's HSE06 repeated 172 sums of the two relaxation energies to 0.3% of their mean in the wider gaps, and to 0.5% in the narrower. In one more it ended in another electronic state, and was 55% higher. A barrier that rests on an extended curve is rough. Searching 61 defects again, with three times the random moves, found a lower state at 7 of their 183 stable charges (4%).", "definitions": "Q is the mass-weighted distance along the straight line from the higher charge's minimum (x = 0) to the lower's (x = 1). A charge's relaxation energy is its energy at the other's structure above its own minimum. Its phonon energy is from the cell's curvature along Q about that minimum, and its Huang–Rhys factor counts the phonons in its relaxation. A barrier on the curves is the least classical energy at which the two states meet, with the carrier at its band's edge. Tunnelling or a crossing off the line can make a real activation energy far lower, and a repulsive centre's field adds to it. Marcus's is (released − λ)²/4λ, for the mean relaxation energy λ, where the two are within twofold. A capture is inverted if it releases more than the final charge's relaxation energy. Light's energies are vertical ones, between the level and that band's edge. They're given where they lie in the gap and both charges keep the carrier on the defect, and don't show that it glows. A width is at half height, for a Gaussian. It takes one vibration along the line for all those in the cell, and so is narrower than they would give wherever soft and stiff ones both take part. A cross-section is for direct capture by many phonons alone, into one final structure, and is the coefficient over √(3kT/m), with the density-of-states mass. It leaves out capture through excited or hydrogen-like states, other vibrations, Auger capture and light, so a real one can be far larger. The carrier is taken to be in its band, though many oxides trap holes by themselves. A host's atom between the sites, with an empty site beside it, has sometimes just swung aside by about 1 Å, with its bonds whole. A small v is a vacancy.", "notes_with_values_in_HSE06_unless_they_name_another_method": ["In this host HSE06 traps a hole with no defect, about 0.11 eV from its band's edge. So a defect binds one only by as much as its level is deeper than that.", "Some of these results are doubtful; see the notes after them."], "band_gap_eV": {"HSE06": 5.72, "DD-r²SCAN": 6.58, "HISS": 6.58, "r²SCAN": 4.59}, "level_above_valence_band_eV": {"HSE06": 5.61, "DD-r²SCAN": 6.14, "HISS": 6.37, "r²SCAN": 4.76}, "distance_between_the_minima_u½Å": {"HSE06": 3.23, "DD-r²SCAN": 3.03, "HISS": 3.14, "r²SCAN": 3.47}, "longest_move_of_an_atom_Å": {"HSE06": 0.24, "DD-r²SCAN": 0.2, "HISS": 0.21, "r²SCAN": 0.34}, "part_of_each_relaxation_energy_from_ions_beyond_the_cell_eV": 0.28, "states": [{"charge": -1, "net_spin_μB": 1, "structure_in_HSE06": "One La lies on a 7-fold site of Hf, with 7 O at 2.24 to 2.46 Å. One Li lies between the sites, with 4 O at 1.80 to 1.99 Å and 4 Hf at 2.53 to 2.82 Å. Those two atoms are 3.80 Å apart.", "relaxation_energy_eV": {"HSE06": 0.92, "DD-r²SCAN": 0.95, "HISS": 1.0, "r²SCAN": 0.8}, "phonon_energy_meV": {"HSE06": 21, "DD-r²SCAN": 23, "HISS": 23, "r²SCAN": 16}, "Huang_Rhys_factor": {"HSE06": 34.0, "DD-r²SCAN": 32.0, "HISS": 35.0, "r²SCAN": 35.0}}, {"charge": -2, "net_spin_μB": 0, "structure_in_HSE06": "One La lies on a 7-fold site of Hf, with 7 O at 2.24 to 2.51 Å. One Li lies between the sites, with 5 O at 1.80 to 2.35 Å and 4 Hf at 2.64 to 2.78 Å. Those two atoms are 3.92 Å apart.", "relaxation_is_a_rough_one_from_an_extended_curve_in": "HSE06, HISS and r²SCAN", "relaxation_energy_eV": {"HSE06": 0.73, "DD-r²SCAN": 0.76, "HISS": 0.84, "r²SCAN": 0.63}, "phonon_energy_meV": {"HSE06": 23, "DD-r²SCAN": 25, "HISS": 25, "r²SCAN": 19}, "Huang_Rhys_factor": {"HSE06": 23.0, "DD-r²SCAN": 23.0, "HISS": 26.0, "r²SCAN": 22.0}}], "electron_capture": {"reaction": "La_Hf–Li_i(-1) + e⁻ → La_Hf–Li_i(-2)", "centre": "repulsive", "energy_released_eV": {"HSE06": 0.11, "DD-r²SCAN": 0.44, "HISS": 0.21, "r²SCAN": -0.18}, "barrier_on_the_curves_eV": {"DD-r²SCAN": 0.05}, "Marcus's_barrier_eV": {"HSE06": 0.15, "DD-r²SCAN": 0.05, "HISS": 0.14, "r²SCAN": 0.28}, "absorbed_light_that_frees_the_carrier_eV": {"HSE06": 1.03, "DD-r²SCAN": 1.39, "HISS": 1.21, "r²SCAN": 0.62}, "direct_multiphonon_cross_section_at_300_K_cm²": {"HSE06": 9.1e-19, "DD-r²SCAN": 8.1e-17, "HISS": 1.8e-18, "r²SCAN": 4.2e-21}, "its_range_among_the_hybrids_in_decades": 1.9, "in_HSE06": {"coupling_eV_per_u½Å": 0.038, "coupling_taken_at": "La_Hf–Li_i(-2)", "Sommerfeld_factor_at_300_K": 0.009, "coefficient_at_300_K_cm³_per_s": 8.5e-12, "cross_section_cm²": {"150 K": 9.4e-21, "450 K": 6.7e-18}, "its_activation_energy_near_300_K_eV": 0.14}}, "hole_capture": {"reaction": "La_Hf–Li_i(-2) + h⁺ → La_Hf–Li_i(-1)", "centre": "attractive", "energy_released_eV": {"HSE06": 5.61, "DD-r²SCAN": 6.14, "HISS": 6.37, "r²SCAN": 4.76}, "barrier_on_the_curves_eV": {"HSE06": "over 2.5", "DD-r²SCAN": "over 2.5", "HISS": "over 2.5", "r²SCAN": "over 2.5"}, "Marcus's_barrier_eV": {"HSE06": "over 2.5", "DD-r²SCAN": "over 2.5", "HISS": "over 2.5", "r²SCAN": "over 2.5"}, "emitted_light_eV": {"HSE06": 4.69, "DD-r²SCAN": 5.19, "HISS": 5.37, "r²SCAN": 3.96}, "its_width_at_0_K_eV": {"HSE06": 0.47, "DD-r²SCAN": 0.48, "HISS": 0.49, "r²SCAN": 0.45}, "doubts_on_the_cross_section": "In HSE06 the capture releases over three times its relaxation energy, where one vibration gives far too little, and other routes usually take over. The coupling along the line is very weak, as it is where symmetry forbids it, so other vibrations, or a band just past the edge, may carry the capture. An attractive centre often captures much faster through its hydrogen-like states.", "direct_multiphonon_cross_section_at_300_K_cm²": {"HSE06": "under 1e-24", "DD-r²SCAN": "under 1e-24", "HISS": "under 1e-24", "r²SCAN": "under 1e-24"}, "in_HSE06": {"coupling_eV_per_u½Å": 0.0008, "coupling_taken_at": "La_Hf–Li_i(-2)", "Sommerfeld_factor_at_300_K": 30.0}}, "agreement_between_methods": {"the_level_lies": {"in the gap's upper half": "HSE06, DD-r²SCAN and HISS", "outside the gap": "r²SCAN"}, "the_lower_barrier_on_the_curves_is": {"the electron's": "HSE06, DD-r²SCAN, HISS and r²SCAN"}, "the_electron's_capture_is": {"not inverted": "HSE06, DD-r²SCAN, HISS and r²SCAN"}, "the_hole's_capture_is": {"inverted": "HSE06, DD-r²SCAN, HISS and r²SCAN"}, "range_of_λ_among_the_hybrids_as_percent_of_its_mean": 11}, "atoms_in_HSE06": {"orbital_that_takes_the_carrier": "By Löwdin's projections at x = 0.5 and one k-point, which can make like atoms differ, it has 27% on Hf1 (mostly d), 20% on Hf3 (mostly d) and 18% on Hf4 (mostly d), and 14% on the half of the atoms that is furthest from the defect.", "bonds_and_near_distances_that_change_most_Å_from_-1_to_-2": ["O12–Li1 2.604 → 2.352", "Hf1–Li1 2.533 → 2.643", "Hf2–Li1 2.739 → 2.647", "Hf3–O14 2.226 → 2.299", "Hf3–O13 2.161 → 2.232", "O8–La1 2.438 → 2.508"], "columns": "atom | place at x = 0, in Å from the defect's middle | move to x = 1, in Å | moments at x = 0 and 1, in μB | Bader charges likewise", "nearest_atoms": ["La1 | -0.86 -1.49 -0.80 | 0.10 0.03 -0.05 | 0.02 0.00 | 2.18 2.15", "Li1 | 0.86 1.49 0.80 | 0.13 0.04 0.19 | 0.00 0.00 | 0.87 0.86", "O1 | -0.21 2.89 1.15 | 0.02 -0.01 -0.01 | 0.00 0.00 | -1.42 -1.42", "O2 | 0.29 0.41 2.21 | -0.01 -0.04 0.07 | 0.00 0.00 | -1.40 -1.39", "O3 | 0.81 -0.12 -0.15 | -0.11 0.19 0.11 | 0.04 0.00 | -1.41 -1.42", "O4 | 2.53 2.41 0.23 | 0.03 0.01 0.01 | 0.01 0.00 | -1.45 -1.45", "O5 | 0.24 -3.31 -1.51 | -0.04 -0.08 0.03 | 0.00 0.00 | -1.35 -1.35", "O6 | -1.75 0.03 -2.30 | 0.00 0.01 -0.01 | 0.00 0.00 | -1.40 -1.40", "O7 | -0.15 -2.24 1.34 | 0.01 0.01 -0.03 | 0.00 0.00 | -1.35 -1.35", "O8 | -2.62 -2.77 0.32 | 0.03 0.02 -0.02 | 0.00 0.00 | -1.40 -1.41", "O9 | 0.23 2.10 -1.49 | -0.01 0.04 -0.06 | 0.00 0.00 | -1.38 -1.36", "O10 | -2.20 0.09 0.52 | 0.01 -0.01 -0.02 | 0.00 0.00 | -1.39 -1.39", "O11 | -2.16 -2.71 -2.50 | 0.01 0.01 0.00 | 0.00 0.00 | -1.40 -1.41", "Hf1 | 2.08 0.90 -1.35 | -0.06 -0.05 0.00 | 0.29 0.00 | 2.48 2.18", "O12 | 2.13 2.54 2.82 | -0.02 -0.02 -0.02 | 0.00 0.00 | -1.43 -1.44", "Hf2 | 1.50 4.08 1.44 | 0.00 0.01 -0.01 | 0.00 0.00 | 2.74 2.73", "Hf3 | 2.38 -1.19 -3.78 | -0.02 0.01 0.10 | 0.15 0.00 | 2.67 2.49", "Hf4 | 4.09 -1.58 -0.77 | -0.07 0.01 -0.03 | 0.17 0.00 | 2.67 2.57", "O13 | 1.63 -0.51 -5.69 | -0.01 0.00 0.01 | 0.00 0.00 | -1.36 -1.36", "O14 | 3.44 -2.71 -5.00 | 0.01 -0.01 0.01 | 0.00 0.00 | -1.41 -1.41"]}, "curves_in_HSE06": {"columns": "x | Q in u½Å | the cell's energy in eV above its own minimum, of La_Hf–Li_i(-1) | of La_Hf–Li_i(-2). Brackets mark a point that the curve leaves out, as one charge's electrons are changing their state there or before it, and a dash one that wasn't obtained.", "points": ["-2.41 | -7.77 | 2.622 | –", "-1.17 | -3.78 | 0.445 | (0.815)", "-0.49 | -1.59 | 0.114 | (0.608)", "0.00 | 0.00 | 0.000 | (0.405)", "0.25 | 0.81 | 0.035 | 0.268", "0.50 | 1.61 | 0.147 | 0.136", "0.75 | 2.42 | 0.346 | 0.037", "1.00 | 3.23 | 0.638 | 0.000", "1.49 | 4.82 | 1.523 | 0.179", "1.89 | 6.10 | 2.553 | 0.623", "2.30 | 7.43 | 3.951 | 1.416", "2.73 | 8.79 | 5.750 | 2.615"]}, "host_crystal": {"primitive_cell_Å": ["5.1136 0.0000 -0.0068", "0.0000 5.1816 0.0000", "-0.8647 0.0000 5.2237"], "supercell_matrix": [[-1, 2, -1], [1, 2, 1], [2, -1, -1]], "nearest_image_Å": 12.4, "means_over_directions_in_r²SCAN": {"optical_permittivity": 4.55, "static_permittivity": 17.6, "mean_longitudinal_optical_phonon_meV": 83}, "masses_of_one_band_and_valley_in_HSE06": {"electron": {"density_of_states": 1.6, "harmonic_mean": 1.3}, "hole": {"density_of_states": 3.1, "harmonic_mean": 2.7}}}, "notes_on_the_results": {"notes_with_values_in_HSE06_unless_they_name_another_method": ["This La_Hf–Li_i(-1) lies 0.02 eV above the lowest that was found at that charge. The level between the two charges' lowest states is at 5.63 eV from the valence band's edge.", "At the other charge's structure La_Hf–Li_i(-2) has a lower electronic state than the one whose values are given: by 0.06 eV in DD-r²SCAN (net spin 0 μB).", "In r²SCAN the level lies outside the gap, so one of the two charges would give up its carrier to a band."]}, "run_times": ["HSE06 relaxation and search for lower electronic states in our DFT code, 3 runs (145 atoms): 34 to 50 s each on one H100.", "HSE06 in our DFT code: both charges' relaxations, the points of both curves, and the searches for lower electronic states (145 atoms): 294 s on one H100.", "HSE06 relaxation of the perfect supercell, and band edges in the primitive cell, in our DFT code (144 atoms): 19 s on one H200.", "HSE06 electron–phonon couplings with the band edges in our DFT code (145 atoms): 80 s on one H100.", "DD-r²SCAN in our DFT code: both charges' relaxations, the points of both curves, and the searches for lower electronic states (145 atoms): 405 s on one H100.", "DD-r²SCAN relaxation of the perfect supercell, and band edges in the primitive cell, in our DFT code (144 atoms): 17 s on one H200.", "HISS in our DFT code: both charges' relaxations, the points of both curves, and the searches for lower electronic states (145 atoms): 425 s on one H100.", "HISS relaxation of the perfect supercell, and band edges in the primitive cell, in our DFT code (144 atoms): 49 s on one H200.", "r²SCAN in our DFT code: both charges' relaxations, the points of both curves, and the searches for lower electronic states (145 atoms): 1,669 s on 32 vCPUs (AMD EPYC 9755).", "r²SCAN relaxation of the perfect supercell, and band edges in the primitive cell, in our DFT code (144 atoms): 20 s on 32 vCPUs (AMD EPYC)."]}